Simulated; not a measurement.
{"formula": "Hf2Rh5As", "space_group": "Pbam", "property": "band gap", "method": {"name": "HSE06, without phonons or spin–orbit coupling, but for the values that name the coupling", "program": "dft", "known_error": "In our tests HSE06 closed several narrow gaps, of up to 0.3 eV, and an optical one of 0.75 eV. A zero can also be false where the real crystal has a lower symmetry."}, "caution": "The crystal's structure or ground state is in some doubt; see the notes after the results.", "structure": {"cell": {"a": 5.573, "b": 10.812, "c": 4.021}, "sites": [["Hf", "4g", 0.1746, 0.1426, 0], ["Rh", "2b", 0, 0, 0.5], ["Rh", "4g", 0.1869, 0.3944, 0], ["Rh", "4h", 0.0684, 0.7429, 0.5], ["As", "2d", 0, 0.5, 0.5]], "relaxed_in": "r²SCAN", "starting_structure": "a guess, made by putting other elements into another crystal's structure, and relaxing or resizing it with learned potentials"}, "values": {"band_gap_eV": 0.0, "band_gap_with_spin_orbit_eV": 0.0}, "ground_state": {"method": "r²SCAN", "program": "dft", "energy_above_hull_meV_per_atom": 0, "band_gap_eV": 0.0, "band_gap_with_spin_orbit_eV": 0.0, "magnetic_order": "none"}, "notes_on_the_results": {"notes": ["The valence and conduction bands overlap, by at least 0.17 eV.", "When HSE06 is made self-consistent with spin–orbit coupling, any gap is still under 0.05 eV.", "The remaining notes are on the crystal's structure and ground state.", "The ground state's bands, in r²SCAN, touch or overlap only slightly, and that functional can close a real gap."]}, "run_times": {"this_property": ["HSE06 single point with band energies (16 atoms, 64 k-points, bands at 7 k-points): 78 s on 16 vCPUs (Intel Xeon).", "HSE06+SOC single point with band energies (16 atoms, 64 k-points, bands at 1 k-point): 12 min on 16 vCPUs (Intel Xeon).", "Together these used 3.6 vCPU-hours."]}}